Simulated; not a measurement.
{"material": "amorphous SiO₂/largely crystalline HfO₂ with an oxide layer of 50% In and 50% Nb", "family": "dipole layers between amorphous silica and largely crystalline hafnia", "design": {"dopant": "Nb", "codopant": "In", "share": 50}, "added_cations_1e14_per_cm2": {"In": 3.63, "Nb": 3.63}, "method": "Learned potentials made this structure. NEP89 quenched the two films, and PET-MAD relaxed them, and then, with every mass set to 25 u, melted the middle of the stack at 5000 K, held it at 3200 K for 4.5 ps, cooled it to 1400 K in 9 ps and then to 100 K, and relaxed it. r²SCAN at 500 eV (PAW, Γ point, dipole correction) then relaxed it for up to 12 steps, towards 0.12 eV/Å. Atoms tagged 0 stayed where the potentials put them, and those tagged 2 moved as one body. The undoped stacks' and crystalline oxides' values were calculated beforehand in the DFT code, with the same PAW files. A threshold shift is the vacuum step of a blank, which is the same stack with a layer of HfO₂, less this stack's.", "check_against_measurements": "This method missed its check: for six elements, differences between mean shifts were 0.32 V off, where 0.25 was allowed and predicting no change gives 0.44. That supports a large change's direction, and not its size. The other quantities are unchecked. No measured shift was compared for In. No measured shift was compared for Nb.", "limits": "There is no silicon channel, gate metal or fixed charge, and the layer was put at the interface by hand. The potentials have no explicit long-range electrostatics. PET-MAD's energies favour large dipoles more than r²SCAN's do, so it probably exaggerates differences between layers. The slab's free faces can set its gap. The melt's height is fixed by an assumed volume for each oxide, which the added thickness mostly repeats.", "note": "This is one small glass. Its step scatters from glass to glass by 0.6 to 1.2 V, depending on the layer, so only the mean of many is a prediction. A state's shares are as the DFT code divides it among the atoms, and another division would give other shares.", "zero_of_the_shifts": "The blank only adds HfO₂ to HfO₂, which should shift nothing, yet its vacuum step lies 0.26 ± 0.05 V from that of the stack with no layer, for an unknown cause. So the zero of these shifts is unsure by about that much, and those from the blank were mostly more negative than the measured ones. This layer's mean shift is negative from the blank and positive from the stack with no layer, so the calculation doesn't show which way it moves a threshold.", "threshold_shift_of_all_cells_V": {"mean": -0.036, "standard_error": 0.068, "cells": 126, "mean_from_the_stack_with_no_layer": 0.229}, "r2SCAN": {"vacuum_step_hafnia_less_silica_eV": -1.969, "slab_gap_eV": 3.5, "highest_filled_state_shares": {"Si": 0.0, "O": 0.95, "Hf": 0.03, "In": 0.01, "Nb": 0.01}, "lowest_empty_state_shares": {"Si": 0.0, "O": 0.34, "Hf": 0.06, "In": 0.03, "Nb": 0.56}, "threshold_shift_V": 0.128, "largest_force_left_eV_per_angstrom": 0.088, "dopants": {"In": {"effective_coordination_number": 5.62, "oxygen_bond_angstrom": 2.158, "share_of_its_oxygens_on_Si": 0.16, "share_of_its_oxygens_on_Hf": 0.79}, "Nb": {"effective_coordination_number": 4.76, "oxygen_bond_angstrom": 1.924, "share_of_its_oxygens_on_Si": 0.35, "share_of_its_oxygens_on_Hf": 0.55}}, "Si_O_Si_bridges": 41, "oxygens_on_one_Si": 14, "O_O_bonds": 0}, "structure_from_the_learned_potentials": {"cell_angstrom": [10.5, 10.5, 29.0], "elements": "Si O O O O Si Si O O O Si O Si O O Si Si O Si Si O O O O O O O Si O O Si O O O O O O O Si O Si Si O O Si O Si O O O O Si O O O O Si O O O Si O O Si O O Si O O Si Si Si O O O O Hf O O Hf Hf O O O O O Hf O O O O O Hf O O O Hf O O O O O O Hf O O Hf Hf Hf O O O O O Hf O O Hf Hf Hf O O Hf O O Hf O O O O Hf Hf O O Hf O Hf O Hf Hf O Hf Hf O O In O Nb O In O Nb Nb O In O O O O O O O O O O O In Nb", "tags": "111110100100100011010101010011010011110010011010100100100001111001011011112111211211121112121122212211112122121221111112222221212122112222122222111111111111111111111111", "positions_angstrom": [[0.193, 4.518, 10.748], [6.314, 2.26, 14.567], [5.937, 10.314, 13.898], [8.791, 9.622, 12.69], [1.59, 5.02, 10.041], [1.683, 9.349, 5.779], [9.155, 6.809, 9.503], [3.358, 4.165, 8.375], [4.925, 0.256, 5.536], [8.085, 7.767, 10.338], [9.61, 0.079, 5.963], [5.833, 0.377, 8.003], [4.108, 2.475, 11.202], [0.012, 7.313, 8.655], [5.95, 8.423, 5.207], [5.747, 9.278, 8.273], [8.642, 2.416, 9.826], [2.75, 2.665, 12.075], [7.364, 8.308, 6.051], [6.489, 4.179, 11.401], [2.105, 6.207, 7.622], [0.361, 3.979, 12.229], [8.967, 1.576, 5.785], [0.07, 1.083, 12.546], [4.511, 8.769, 7.328], [5.316, 8.856, 9.722], [7.072, 8.589, 7.634], [4.584, 9.181, 5.734], [6.591, 4.394, 13.006], [0.505, 8.678, 11.567], [1.116, 0.447, 8.084], [5.049, 1.543, 12.172], [8.209, 4.13, 6.475], [3.106, 8.949, 5.056], [7.423, 7.414, 12.862], [3.901, 6.409, 9.51], [7.442, 3.093, 10.671], [8.068, 1.546, 12.892], [8.014, 2.541, 6.707], [8.266, 6.064, 8.376], [9.623, 0.847, 16.689], [0.682, 6.831, 7.25], [0.907, 7.991, 6.172], [8.9, 0.94, 10.517], [7.933, 2.046, 14.403], [1.533, 2.036, 8.069], [9.082, 0.598, 12.086], [8.243, 2.182, 8.279], [2.898, 8.406, 10.643], [2.145, 10.183, 7.091], [6.48, 2.259, 6.299], [1.752, 9.495, 10.91], [10.131, 0.107, 7.521], [10.202, 5.732, 6.595], [6.944, 5.585, 10.783], [7.892, 6.78, 5.882], [8.597, 5.654, 6.826], [3.987, 2.076, 7.109], [8.492, 9.428, 5.644], [9.728, 5.819, 10.632], [4.308, 7.728, 10.347], [5.323, 7.362, 11.553], [9.986, 3.326, 9.862], [5.31, 1.259, 6.74], [0.48, 10.253, 5.085], [3.64, 1.946, 9.732], [3.064, 2.584, 8.307], [1.295, 10.318, 9.582], [3.816, 1.565, 14.533], [2.675, 5.5, 8.942], [5.229, 1.261, 13.779], [6.945, 7.086, 11.36], [0.102, 2.181, 16.828], [0.435, 2.625, 19.489], [1.941, 9.452, 22.13], [8.639, 3.176, 18.865], [7.188, 4.479, 18.422], [1.223, 8.102, 14.247], [8.94, 9.452, 22.129], [3.77, 4.409, 18.53], [1.918, 1.327, 19.761], [3.692, 9.126, 23.943], [0.018, 5.055, 16.168], [1.548, 4.895, 18.796], [3.857, 5.569, 20.243], [1.937, 1.479, 21.929], [1.576, 9.048, 15.922], [0.14, 7.123, 19.997], [3.706, 0.253, 20.277], [5.44, 4.2, 22.129], [5.648, 3.392, 19.071], [8.941, 4.204, 22.132], [5.258, 1.613, 19.846], [3.413, 8.078, 19.606], [3.69, 1.433, 23.883], [0.189, 6.685, 23.894], [3.692, 0.064, 22.412], [7.029, 8.254, 20.196], [7.191, 6.684, 23.888], [1.942, 4.203, 22.127], [0.011, 10.054, 16.577], [7.168, 5.626, 20.234], [1.76, 0.254, 14.762], [1.834, 6.905, 19.01], [0.193, 3.874, 23.942], [0.959, 7.655, 17.326], [5.44, 7.979, 23.519], [0.19, 0.066, 22.413], [7.244, 8.847, 14.189], [7.189, 3.874, 23.944], [9.031, 5.585, 18.279], [0.19, 9.127, 23.942], [8.938, 1.48, 21.932], [1.378, 2.816, 14.528], [10.449, 4.026, 17.951], [5.594, 5.831, 18.116], [2.368, 0.591, 17.786], [5.306, 7.07, 19.851], [8.684, 7.076, 19.78], [8.94, 7.98, 23.52], [8.942, 6.731, 21.935], [3.692, 6.683, 23.891], [5.44, 2.728, 23.518], [5.438, 1.479, 21.933], [0.19, 1.433, 23.885], [2.344, 1.888, 16.044], [7.189, 9.125, 23.943], [3.142, 3.371, 16.952], [5.438, 6.727, 21.935], [0.197, 0.215, 20.284], [8.94, 2.728, 23.518], [1.94, 7.981, 23.523], [9.123, 8.406, 14.918], [5.521, 0.472, 18.222], [0.191, 5.318, 22.42], [5.441, 9.45, 22.127], [3.691, 5.317, 22.418], [7.191, 1.432, 23.89], [9.156, 1.491, 19.838], [7.191, 5.316, 22.417], [1.939, 6.731, 21.938], [1.941, 2.728, 23.515], [7.192, 0.066, 22.416], [3.69, 3.874, 23.943], [8.708, 0.618, 18.036], [10.474, 4.4, 14.181], [8.551, 0.959, 15.446], [6.794, 4.732, 14.918], [7.22, 0.687, 20.246], [3.876, 9.673, 18.294], [5.51, 8.269, 18.12], [10.172, 8.053, 13.213], [1.8, 1.416, 13.137], [7.926, 6.04, 15.333], [7.165, 9.64, 18.518], [3.378, 2.717, 19.696], [6.877, 3.867, 16.586], [2.405, 10.484, 12.02], [6.139, 8.119, 15.625], [9.991, 6.298, 13.307], [3.291, 6.246, 17.505], [3.507, 8.64, 16.404], [8.523, 8.13, 18.031], [5.142, 5.683, 15.357], [8.596, 3.494, 14.587], [4.95, 3.843, 11.006], [9.49, 6.978, 16.535], [4.825, 7.099, 16.594]]}, "structure_after_r2SCAN": {"cell_angstrom": [10.5, 10.5, 29.0], "elements": "Si O O O O Si Si O O O Si O Si O O Si Si O Si Si O O O O O O O Si O O Si O O O O O O O Si O Si Si O O Si O Si O O O O Si O O O O Si O O O Si O O Si O O Si O O Si Si Si O O O O Hf O O Hf Hf O O O O O Hf O O O O O Hf O O O Hf O O O O O O Hf O O Hf Hf Hf O O O O O Hf O O Hf Hf Hf O O Hf O O Hf O O O O Hf Hf O O Hf O Hf O Hf Hf O Hf Hf O O In O Nb O In O Nb Nb O In O O O O O O O O O O O In Nb", "tags": "111110100100100011010101010011010011110010011010100100100001111001011011112111211211121112121122212211112122121221111112222221212122112222122222111111111111111111111111", "positions_angstrom": [[0.185, 4.552, 10.738], [6.306, 2.34, 14.505], [5.929, 10.383, 13.808], [8.79, 9.725, 12.666], [1.587, 5.036, 10.044], [1.683, 9.349, 5.779], [9.151, 6.828, 9.493], [3.358, 4.165, 8.375], [4.925, 0.256, 5.536], [8.104, 7.817, 10.326], [9.61, 0.079, 5.963], [5.833, 0.377, 8.003], [4.121, 2.551, 11.156], [0.012, 7.313, 8.655], [5.95, 8.423, 5.207], [5.747, 9.278, 8.273], [8.644, 2.469, 9.809], [2.777, 2.787, 12.04], [7.364, 8.308, 6.051], [6.479, 4.257, 11.338], [2.105, 6.207, 7.622], [0.333, 4.008, 12.226], [8.967, 1.576, 5.785], [0.087, 1.15, 12.554], [4.511, 8.769, 7.328], [5.348, 8.848, 9.726], [7.072, 8.589, 7.634], [4.584, 9.181, 5.734], [6.54, 4.499, 12.947], [0.568, 8.781, 11.603], [1.116, 0.447, 8.084], [5.09, 1.628, 12.094], [8.209, 4.13, 6.475], [3.106, 8.949, 5.056], [7.426, 7.469, 12.85], [3.869, 6.437, 9.538], [7.447, 3.166, 10.646], [8.107, 1.699, 12.86], [8.014, 2.541, 6.707], [8.266, 6.064, 8.376], [9.609, 1.103, 16.668], [0.682, 6.831, 7.25], [0.907, 7.991, 6.172], [8.918, 1.007, 10.51], [7.925, 2.229, 14.354], [1.533, 2.036, 8.069], [9.096, 0.705, 12.081], [8.243, 2.182, 8.279], [2.948, 8.493, 10.685], [2.145, 10.183, 7.091], [6.48, 2.259, 6.299], [1.807, 9.586, 10.925], [10.131, 0.107, 7.521], [10.202, 5.732, 6.595], [6.942, 5.661, 10.727], [7.892, 6.78, 5.882], [8.597, 5.654, 6.826], [3.987, 2.076, 7.109], [8.492, 9.428, 5.644], [9.718, 5.851, 10.638], [4.316, 7.748, 10.362], [5.325, 7.388, 11.575], [9.988, 3.373, 9.836], [5.31, 1.259, 6.74], [0.48, 10.253, 5.085], [3.645, 1.954, 9.724], [3.064, 2.584, 8.307], [1.31, 10.347, 9.585], [3.835, 1.66, 14.417], [2.675, 5.5, 8.942], [5.262, 1.345, 13.692], [6.952, 7.146, 11.336], [0.046, 2.456, 16.842], [0.354, 2.975, 19.51], [1.869, 9.84, 22.03], [8.576, 3.45, 18.744], [7.128, 4.732, 18.264], [1.215, 8.25, 14.345], [8.867, 9.84, 22.028], [3.775, 4.645, 18.346], [1.846, 1.667, 19.671], [3.619, 9.514, 23.842], [0.025, 5.296, 16.105], [1.669, 5.019, 18.511], [3.735, 5.884, 20.104], [1.865, 1.868, 21.828], [1.544, 9.263, 15.975], [0.088, 6.586, 20.052], [3.624, 0.578, 20.2], [5.368, 4.589, 22.028], [5.638, 3.696, 19.055], [8.869, 4.592, 22.032], [5.207, 1.902, 19.739], [3.373, 8.36, 19.583], [3.618, 1.821, 23.783], [0.117, 7.073, 23.793], [3.62, 0.453, 22.312], [7.012, 8.492, 20.113], [7.118, 7.072, 23.788], [1.869, 4.592, 22.027], [-0.009, 10.301, 16.585], [7.122, 5.906, 20.117], [1.78, 0.434, 14.775], [1.887, 6.993, 19.113], [0.121, 4.262, 23.842], [0.964, 7.899, 17.486], [5.368, 8.368, 23.418], [0.117, 0.455, 22.313], [7.261, 8.955, 14.121], [7.117, 4.262, 23.844], [8.914, 5.84, 18.103], [0.117, 9.516, 23.842], [8.866, 1.868, 21.832], [1.434, 2.99, 14.517], [10.402, 4.298, 17.9], [5.598, 6.12, 17.986], [2.34, 0.882, 17.716], [5.283, 7.344, 19.747], [8.671, 7.238, 19.709], [8.867, 8.368, 23.419], [8.869, 7.12, 21.834], [3.62, 7.072, 23.79], [5.368, 3.117, 23.418], [5.366, 1.867, 21.832], [0.118, 1.822, 23.785], [2.493, 2.095, 15.961], [7.116, 9.513, 23.843], [3.486, 3.547, 16.737], [5.366, 7.115, 21.835], [0.132, 0.536, 20.182], [8.868, 3.117, 23.418], [1.867, 8.369, 23.422], [9.136, 8.591, 14.897], [5.478, 0.737, 18.145], [0.118, 5.707, 22.319], [5.369, 9.839, 22.026], [3.619, 5.706, 22.317], [7.119, 1.821, 23.789], [9.084, 1.807, 19.757], [7.119, 5.704, 22.316], [1.867, 7.12, 21.837], [1.868, 3.117, 23.414], [7.119, 0.455, 22.315], [3.618, 4.263, 23.842], [8.649, 0.881, 17.984], [10.467, 4.533, 14.161], [8.581, 1.173, 15.398], [6.743, 4.981, 14.826], [7.152, 0.976, 20.176], [3.82, 9.937, 18.269], [5.456, 8.56, 18.078], [10.219, 8.189, 13.225], [1.812, 1.553, 13.113], [7.907, 6.237, 15.293], [7.144, 9.879, 18.452], [3.339, 2.997, 19.524], [6.708, 4.077, 16.463], [2.441, 10.619, 12.011], [6.261, 8.371, 15.702], [10.059, 6.433, 13.282], [3.299, 6.571, 17.478], [3.517, 8.943, 16.324], [8.604, 8.407, 18.05], [5.114, 6.016, 15.219], [8.543, 3.698, 14.554], [4.948, 3.921, 10.926], [9.503, 7.219, 16.5], [4.803, 7.392, 16.498]]}, "run_times": ["melt and quench of 2 cells with the learned potential PET-MAD, 64 runs (168 atoms): 4,223 to 6,777 s each on 4 vCPUs (AMD EPYC).", "r²SCAN relaxation, 127 runs (168 atoms): 143 to 1,041 s each on 16 vCPUs (AMD EPYC, Intel Xeon).", "HSE06 single point, 4 runs (168 atoms): 606 to 761 s each on 16 vCPUs (AMD EPYC, Intel Xeon)."]}